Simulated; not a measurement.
{"formula": "NdDyCr2O8", "space_group": "F222", "property": "effective masses", "method": {"name": "r²SCAN+U without spin–orbit coupling or phonons, as the bare bands' conductivity masses, averaged over each edge's carriers at 300 K", "program": "Our DFT code and BoltzTraP2 26.3.1"}, "notes": ["A carrier's mass is the harmonic mean over directions.", "The distance to the next band is the least at one k-point, among the states within 0.1 eV of the edge.", "A density-of-states mass is that of one band with both spins which would hold as many carriers.", "Real 4f levels, which are left out, can lie within the gap, and then take the place of a band edge.", "The moments are held in their order, which a real crystal may have lost at 300 K. Another order, even of nearly the same energy, can halve or double a heavy mass.", "These masses can depend strongly on the U, and with the same U two codes differed by a quarter in one of our tests. Real carriers in such a crystal may hop as small polarons, which are left out.", "Coordinates of k are in the reciprocal axes of the conventional cell.", "The remaining notes are on the crystal's structure and ground state.", "Nd and Dy are calculated as trivalent, with their 4f electrons held in the core, so those moments and levels are left out. Their PAW files are pslibrary's, regenerated with an added f projector that was set by agreement with VASP.", "r²SCAN+U can choose the wrong magnetic order, or give one to a crystal that really has none.", "With a U, an order of the d orbitals can distort a crystal far more than it really does."], "caution": "Some of these results are doubtful; see the notes after them.", "values": {"electron_mass_mₑ": 4.2, "electron_masses_by_direction_mₑ": {"along a": 2.1, "along c": 8.0, "along b": 8.4}, "electron_density_of_states_mass_mₑ": 5.5, "effective_density_of_conduction_states_at_300_K_per_cm3": 3.3e+20, "conduction_bottom_at": "near k = (0, 0.5, 0)", "distance_to_the_next_conduction_band_of_its_spin_eV": 0.16, "distance_to_the_conduction_bottom_of_the_other_spin_eV": 0.65, "hole_mass_mₑ": 7.4, "hole_masses_by_direction_mₑ": {"along a": 3.6, "along b": 15, "along c": 16}, "hole_density_of_states_mass_mₑ": 8.8, "effective_density_of_valence_states_at_300_K_per_cm3": 6.5e+20, "valence_top_at": "near k = (0.42, 0.97, 0)", "distance_to_the_next_valence_band_of_its_spin_eV": 0.01, "distance_to_the_valence_top_of_the_other_spin_eV": 2.13}, "structure": {"cell": {"a": 6.312, "b": 10.17, "c": 10.271}, "sites": [["Nd", "4a", 0, 0, 0], ["Dy", "4d", 0.25, 0.25, 0.75], ["Cr", "4b", 0, 0, 0.5], ["Cr", "4c", 0.25, 0.25, 0.25], ["O", "16k", 0.0744, 0.1583, 0.1649], ["O", "16k", 0.1673, 0.0905, 0.5938]], "relaxed_in": "r²SCAN+U (U = 1 eV on Cr)", "starting_structure": "a calculated one from the Alexandria database"}, "ground_state": {"method": "r²SCAN+U", "program": "our DFT code", "energy_above_hull_meV_per_atom": 8, "magnetic_order_without_4f_moments": "ferromagnetic"}, "notes_on_the_results": {"notes": ["HSE06 puts the conduction bottom at Γ, so the electrons' masses may differ from these.", "The gap of these bands, 0.39 eV, is well under HSE06's, 2.05, but HSE06 can overstate the gaps of such compounds, so either may be the nearer.", "The real crystal may be a metal, without these band edges.", "The remaining notes are on the crystal's structure and ground state.", "The crystal's structure is within 0.1 Å of space group I-4m2.", "The crystal's relaxation began in space group I-4m2 with 12 atoms in the primitive cell, and didn't keep that symmetry.", "In our tests on oxides of tetravalent or pentavalent Cr, so narrow a gap in r²SCAN with a U was typically a quarter of HSE06's. So it may be several times too narrow, though the only one that we could set against measurement was too wide."], "on_the_method": {"known_error": "We have no test on magnets or on bands as narrow as its electrons' and holes', whose masses depend strongly on the functional and the U, and whose real carriers often hop as small polarons."}}, "run_times": {"this_property": ["Our DFT code, r²SCAN+U single point with band energies, 6 runs (12 atoms, 256 k-points, spin-polarised): from 9 s (bands at 2 k-points) to 74 s (bands at 320 k-points) on 16 vCPUs, summing to 3.3 min.", "BoltzTraP2, band interpolation and Boltzmann transport (12 atoms, 4 bands, 386 irreducible k-points): 6 s on 4 vCPUs (AMD EPYC).", "Together these used 53 vCPU-minutes."]}}